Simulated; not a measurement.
{"formula": "Ba2DyNbO6", "space_group": "Fm-3m", "property": "Seebeck coefficient against doping and temperature", "of": {"carriers": "holes"}, "method": {"name": "Boltzmann equation at a constant relaxation time, on r²SCAN's bands with spin–orbit coupling", "program": "VASP 6.6.1 and BoltzTraP2 26.3.1", "known_error": "In our only tests with gaps over 1 eV in r²SCAN, on three oxides and TiCoSb, whose gaps reach 2.2 eV, it fell short of all 14 measured coefficients, typically by a third."}, "notes": ["The bands are VASP's, with its own PAW files, since our DFT code can't give spin–orbit coupling with the PAW files that we made to hold 4f in the core. So their gap without the coupling can differ from the ground state's.", "BoltzTraP2 interpolated the bands from 95 k-points that symmetry leaves distinct, and misses further points near the edges by about 1 meV.", "Each mass is that of one parabolic band with as many holes and the same conductivity or Seebeck coefficient.", "While one sign of carrier conducts, the coefficient depends on how the relaxation time changes with energy, and not on its length. The second set of values has scattering in proportion to the density of states, which in doped crystals missed measurements by more, nearly always falling short, and sometimes had the wrong sign.", "Doping only moves the Fermi level in the static crystal's bands, which is crude at 10²¹ per cm³. Phonon drag and polarons are left out, and whether the crystal can be so doped or so heated isn't calculated.", "The remaining notes are on the crystal's structure and ground state.", "Dy is calculated as trivalent, with its 4f electrons held in the core, so their moment and levels are left out. Its PAW file is pslibrary's, regenerated with an added f projector that was set by agreement with VASP.", "The gap in r²SCAN is usually too narrow, but the 4f levels that are left out, above all Pr's and Tb's, can really lie inside a wide gap, and make the real one narrower still."], "caution": "Some of these results are doubtful; see the notes after them.", "values": {"net_doping_per_cm3": [1e+18, 1e+19, 1e+20, 1e+21], "seebeck_coefficient_microvolt_per_K": {"300 K": [751, 553, 356, 168], "600 K": [823, 625, 427, 230], "900 K": [860, 662, 463, 266]}, "seebeck_coefficient_with_scattering_by_density_of_states_microvolt_per_K": {"300 K": [691, 494, 302, 143], "600 K": [794, 596, 398, 208], "900 K": [833, 634, 436, 239]}, "conductivity_over_relaxation_time_1e18_per_ohm_m_s": {"300 K": [0.013, 0.13, 1.3, 12], "600 K": [0.012, 0.12, 1.2, 12], "900 K": [0.011, 0.11, 1.1, 11]}, "fermi_level_below_the_valence_band_top_eV": {"300 K": [-0.15, -0.1, -0.03, 0.04], "600 K": [-0.37, -0.25, -0.13, 0.0], "900 K": [-0.6, -0.42, -0.24, -0.05]}, "conductivity_mass_in_electron_masses": {"300 K": [2.2, 2.2, 2.3, 2.3], "600 K": [2.4, 2.4, 2.4, 2.4], "900 K": [2.5, 2.5, 2.5, 2.6]}, "seebeck_mass_in_electron_masses": {"300 K": [7.3, 7.3, 7.4, 7.3], "600 K": [6.4, 6.4, 6.4, 6.2], "900 K": [5.7, 5.7, 5.7, 5.5]}, "highest_power_factor_over_relaxation_time_1e10_W_per_m_K2_s": {"300 K": 35, "600 K": 63, "900 K": 77}, "doping_at_that_power_factor_per_cm3": {"300 K": 1e+21, "600 K": 1e+21, "900 K": 1e+21}, "seebeck_coefficient_at_that_power_factor_microvolt_per_K": {"300 K": 168, "600 K": 230, "900 K": 266}, "gap_of_these_bands_eV": 3.48}, "structure": {"cell": {"a": 8.461}, "sites": [["Ba", "8c", 0.25, 0.25, 0.25], ["Dy", "4a", 0, 0, 0], ["Nb", "4b", 0.5, 0.5, 0.5], ["O", "24e", 0.2642, 0, 0]], "relaxed_in": "r²SCAN", "starting_structure": "a calculated one from the Materials Project"}, "ground_state": {"method": "r²SCAN", "program": "our DFT code", "energy_above_hull_meV_per_atom": 0, "magnetic_order_without_4f_moments": "none"}, "notes_on_the_results": {"notes": ["The bands have a gap of 3.48 eV, against a gap of 3.52 eV without spin–orbit coupling. The 4f electrons of Dy are held in the core. That leaves out their moments, which would scatter the carriers, and their levels, which may lie in the gap and trap them.", "Within 0.3 eV of their top, the valence bands have maxima at Γ (one valley, shared by 2 bands), at Γ (one valley, 0.02 eV lower) and at Γ (one valley, shared by 2 bands, 0.18 eV lower).", "The highest power factor is sought among the dopings of 10¹⁷ to 10²¹ per cm³ that give the coefficient the carriers' own sign, and leave the Fermi level within 0.5 eV of the gap. At 300, 600 and 900 K it is still rising at one of those limits."]}, "run_times": {"this_property": ["VASP, r²SCAN single point, 2 runs (10 atoms): 36 s (3×3×3 k-mesh, light settings) and 60 s (5×5×5 k-mesh) on 4 vCPUs (AMD EPYC).", "VASP, r²SCAN single point with band energies (10 atoms, 4×4×4 k-mesh, bands at 34 k-points): 2.5 min on 4 vCPUs (AMD EPYC).", "VASP, r²SCAN+SOC single point with band energies, 3 runs (10 atoms, 4×4×4 k-mesh): from 14 min (bands at 20 k-points) to 25 min (bands at 59 k-points) on 4 vCPUs (AMD EPYC), summing to 58 min.", "BoltzTraP2, band interpolation and Boltzmann transport (10 atoms, 12 bands, 95 irreducible k-points): 8 s on 4 vCPUs (AMD EPYC).", "BoltzTraP2, band interpolation and search for valleys (10 atoms, 12 bands, 95 irreducible k-points): 4 s on 4 vCPUs (AMD EPYC).", "Together these used 4.2 vCPU-hours."]}}